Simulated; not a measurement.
{"material": "amorphous SiO₂/largely crystalline HfO₂ with an oxide layer of 75% Sn and 25% Ti", "family": "dipole layers between amorphous silica and largely crystalline hafnia", "design": {"dopant": "Ti", "codopant": "Sn", "share": 75}, "added_cations_1e14_per_cm2": {"Sn": 5.44, "Ti": 1.81}, "method": "Learned potentials made this structure. NEP89 quenched the two films, and PET-MAD relaxed them, and then, with every mass set to 25 u, melted the middle of the stack at 5000 K, held it at 3200 K for 4.5 ps, cooled it to 1400 K in 9 ps and then to 100 K, and relaxed it. r²SCAN at 500 eV (PAW, Γ point, dipole correction) then relaxed it for up to 12 steps, towards 0.12 eV/Å. Atoms tagged 0 stayed where the potentials put them, and those tagged 2 moved as one body. The undoped stacks' and crystalline oxides' values were calculated beforehand in the DFT code, with the same PAW files. A threshold shift is the vacuum step of a blank, which is the same stack with a layer of HfO₂, less this stack's.", "check_against_measurements": "This method missed its check: for six elements, differences between mean shifts were 0.32 V off, where 0.25 was allowed and predicting no change gives 0.44. That supports a large change's direction, and not its size. The other quantities are unchecked. No measured shift was compared for Sn. Measured with Ti alone, in other stacks: about +0.25 V for 1 nm of its oxide (Maeng et al., Applied Physics Letters 96, 082905, 2010).", "limits": "There is no silicon channel, gate metal or fixed charge, and the layer was put at the interface by hand. The potentials have no explicit long-range electrostatics. PET-MAD's energies favour large dipoles more than r²SCAN's do, so it probably exaggerates differences between layers. The slab's free faces can set its gap. The melt's height is fixed by an assumed volume for each oxide, which the added thickness mostly repeats.", "note": "This is one small glass. Its step scatters from glass to glass by 0.6 to 1.2 V, depending on the layer, so only the mean of many is a prediction. A state's shares are as the DFT code divides it among the atoms, and another division would give other shares.", "zero_of_the_shifts": "The blank only adds HfO₂ to HfO₂, which should shift nothing, yet its vacuum step lies 0.26 ± 0.05 V from that of the stack with no layer, for an unknown cause. So the zero of these shifts is unsure by about that much, and those from the blank were mostly more negative than the measured ones. This layer's mean shift is negative from the blank and positive from the stack with no layer, so the calculation doesn't show which way it moves a threshold.", "threshold_shift_of_all_cells_V": {"mean": -0.177, "standard_error": 0.064, "cells": 120, "mean_from_the_stack_with_no_layer": 0.059}, "r2SCAN": {"vacuum_step_hafnia_less_silica_eV": -1.524, "slab_gap_eV": 2.163, "highest_filled_state_shares": {"Si": 0.0, "O": 0.95, "Hf": 0.05, "Ti": 0.0, "Sn": 0.0}, "lowest_empty_state_shares": {"Si": 0.01, "O": 0.51, "Hf": 0.02, "Ti": 0.08, "Sn": 0.38}, "threshold_shift_V": 0.364, "largest_force_left_eV_per_angstrom": 0.973, "dopants": {"Sn": {"effective_coordination_number": 4.86, "oxygen_bond_angstrom": 2.015, "share_of_its_oxygens_on_Si": 0.36, "share_of_its_oxygens_on_Hf": 0.48}, "Ti": {"effective_coordination_number": 4.18, "oxygen_bond_angstrom": 1.888, "share_of_its_oxygens_on_Si": 0.11, "share_of_its_oxygens_on_Hf": 0.67}}, "Si_O_Si_bridges": 43, "oxygens_on_one_Si": 10, "O_O_bonds": 0}, "structure_from_the_learned_potentials": {"cell_angstrom": [10.5, 10.5, 30.0], "elements": "Si Si O O Si O Si O Si Si O O O O O O Si O O Si O O Si O O O O O Si O O O O Si O O Si Si O O Si O Si Si O O Si Si O O O O O O Si O O O O O O O Si O O Si O Si Si O O Si O O O O O O Hf O Hf O O O Hf O O O O O O O Hf O O Hf O O O Hf O Hf Hf Hf Hf O Hf O Hf Hf O Hf O O O O O Hf O O Hf Hf O O Hf Hf O O O O O O O O O Hf Hf O O O Hf O Hf Hf O Ti O Sn Sn O O O O Sn O Sn O O O Sn O O O Ti Sn O O O", "tags": "010100001110000111011110010011111110011000011100010101100011100111101110222111122111211111221222111121221221211221212112212121111211122211211112111111111111111111111111", "positions_angstrom": [[4.026, 0.804, 6.402], [7.848, 3.541, 12.343], [7.85, 9.579, 5.556], [7.618, 7.003, 10.082], [6.425, 9.243, 6.313], [7.815, 1.216, 8.769], [9.622, 6.257, 6.231], [5.628, 2.714, 9.049], [4.432, 7.556, 11.211], [2.715, 2.677, 10.961], [0.802, 5.658, 11.931], [0.784, 2.546, 5.711], [5.471, 4.987, 5.762], [0.204, 5.222, 5.53], [9.85, 6.064, 7.85], [5.104, 7.534, 9.701], [6.856, 1.993, 9.897], [1.91, 10.051, 9.94], [6.724, 6.075, 7.823], [6.295, 6.471, 9.338], [10.292, 4.38, 9.916], [3.553, 3.95, 10.416], [0.182, 4.226, 11.5], [9.876, 7.841, 5.884], [8.093, 5.905, 5.721], [3.716, 8.999, 11.531], [2.8, 4.302, 5.65], [1.184, 4.244, 7.723], [7.885, 8.293, 11.013], [6.378, 0.89, 10.99], [1.367, 6.412, 9.425], [2.318, 1.972, 9.545], [7.072, 4.916, 12.714], [4.737, 4.036, 9.343], [5.767, 5.096, 9.961], [3.598, 0.368, 7.935], [8.024, 10.09, 8.679], [1.617, 6.692, 11.011], [5.337, 6.845, 12.334], [4.524, 2.376, 6.246], [1.084, 0.961, 6.014], [5.212, 10.276, 5.929], [9.383, 9.387, 6.125], [6.437, 10.418, 12.303], [7.786, 10.228, 13.261], [3.67, 1.904, 11.983], [1.238, 4.073, 6.112], [2.177, 0.593, 8.724], [4.113, 4.438, 7.903], [2.18, 1.87, 14.398], [6.049, 7.687, 5.915], [3.188, 6.517, 11.21], [2.629, 0.649, 5.533], [8.441, 9.504, 10.099], [6.211, 6.079, 13.452], [6.734, 9.429, 7.916], [9.28, 9.691, 7.731], [1.032, 0.646, 7.602], [7.606, 3.128, 10.767], [4.845, 3.555, 17.785], [8.943, 7.885, 12.13], [10.432, 10.447, 5.432], [4.257, 4.004, 6.345], [6.486, 8.926, 11.604], [9.435, 3.882, 12.43], [1.143, 0.661, 14.137], [7.43, 2.334, 13.309], [0.467, 5.274, 8.743], [2.146, 9.481, 11.461], [5.199, 5.394, 14.517], [1.2, 8.168, 11.487], [6.55, 6.152, 6.228], [5.493, 9.744, 23.756], [7.959, 8.325, 22.413], [2.943, 9.868, 23.869], [10.268, 7.393, 14.816], [1.322, 5.043, 14.913], [9.133, 8.408, 17.902], [2.93, 2.89, 18.619], [10.466, 9.895, 23.912], [9.795, 1.321, 23.559], [4.129, 3.053, 20.178], [0.128, 8.082, 21.811], [9.394, 0.903, 17.954], [9.562, 4.658, 23.426], [3.66, 8.681, 18.582], [10.146, 1.15, 13.903], [8.382, 2.766, 15.935], [5.366, 5.058, 21.766], [0.244, 4.774, 21.72], [3.054, 6.525, 23.797], [7.983, 4.473, 22.242], [5.561, 1.572, 19.914], [0.558, 2.984, 23.706], [8.428, 6.35, 23.887], [6.714, 9.929, 22.186], [9.58, 2.87, 19.665], [4.021, 0.433, 15.893], [4.255, 6.24, 19.33], [2.609, 6.793, 18.091], [5.522, 1.269, 21.95], [5.262, 7.96, 19.594], [4.198, 8.207, 23.307], [1.888, 2.98, 22.18], [0.166, 8.678, 16.359], [2.711, 8.234, 21.893], [1.599, 9.931, 22.263], [5.238, 0.147, 13.328], [4.25, 1.021, 23.56], [0.223, 1.066, 19.552], [9.439, 6.337, 19.505], [9.62, 8.0, 23.464], [0.368, 6.41, 23.768], [5.358, 8.302, 21.616], [2.788, 4.772, 21.952], [7.49, 4.491, 18.567], [5.775, 1.711, 24.568], [5.718, 4.635, 19.672], [9.198, 9.898, 20.024], [8.645, 2.93, 24.268], [6.924, 6.299, 22.369], [0.237, 4.69, 19.512], [8.034, 0.84, 22.838], [10.161, 4.133, 17.588], [4.317, 4.908, 23.461], [7.851, 6.54, 18.103], [6.684, 8.357, 18.248], [1.488, 2.811, 20.148], [1.467, 6.748, 19.98], [3.474, 2.985, 23.63], [3.446, 5.736, 16.515], [6.743, 6.475, 20.172], [7.076, 7.18, 14.251], [5.546, 6.737, 23.743], [2.728, 1.116, 22.038], [1.681, 6.435, 22.198], [7.919, 10.051, 18.501], [6.444, 10.137, 20.132], [6.006, 4.264, 24.248], [4.271, 0.999, 18.322], [2.795, 10.114, 17.296], [1.259, 10.229, 15.513], [10.493, 8.229, 19.587], [6.835, 2.778, 23.328], [6.711, 0.57, 15.931], [5.405, 1.508, 16.662], [9.015, 9.65, 15.474], [8.613, 8.342, 14.004], [8.32, 1.158, 14.726], [2.066, 4.698, 18.502], [5.986, 5.971, 17.267], [8.509, 6.0, 16.355], [6.872, 1.502, 18.289], [4.054, 1.574, 13.939], [4.98, 2.774, 15.319], [10.322, 5.434, 16.02], [1.735, 1.293, 18.09], [0.997, 9.269, 18.124], [6.656, 3.047, 20.516], [2.656, 6.617, 14.65], [1.28, 9.945, 20.338], [0.635, 6.759, 17.368], [1.717, 10.35, 12.77], [5.036, 4.879, 16.297], [8.531, 2.865, 17.898], [1.328, 3.105, 11.666], [0.178, 1.219, 21.843], [2.445, 8.165, 16.374]]}, "structure_after_r2SCAN": {"cell_angstrom": [10.5, 10.5, 30.0], "elements": "Si Si O O Si O Si O Si Si O O O O O O Si O O Si O O Si O O O O O Si O O O O Si O O Si Si O O Si O Si Si O O Si Si O O O O O O Si O O O O O O O Si O O Si O Si Si O O Si O O O O O O Hf O Hf O O O Hf O O O O O O O Hf O O Hf O O O Hf O Hf Hf Hf Hf O Hf O Hf Hf O Hf O O O O O Hf O O Hf Hf O O Hf Hf O O O O O O O O O Hf Hf O O O Hf O Hf Hf O Ti O Sn Sn O O O O Sn O Sn O O O Sn O O O Ti Sn O O O", "tags": "010100001110000111011110010011111110011000011100010101100011100111101110222111122111211111221222111121221221211221212112212121111211122211211112111111111111111111111111", "positions_angstrom": [[4.026, 0.804, 6.402], [7.844, 3.409, 12.313], [7.85, 9.579, 5.556], [7.547, 7.007, 9.96], [6.425, 9.243, 6.313], [7.815, 1.216, 8.769], [9.622, 6.257, 6.231], [5.628, 2.714, 9.049], [4.354, 7.494, 11.153], [2.692, 2.706, 10.94], [0.659, 5.681, 11.954], [0.784, 2.546, 5.711], [5.471, 4.987, 5.762], [0.204, 5.222, 5.53], [9.85, 6.064, 7.85], [4.918, 7.404, 9.62], [6.859, 1.991, 9.854], [1.904, 10.01, 9.895], [6.724, 6.075, 7.823], [6.215, 6.432, 9.296], [10.274, 4.375, 9.914], [3.518, 3.981, 10.39], [0.139, 4.217, 11.492], [9.876, 7.841, 5.884], [8.093, 5.905, 5.721], [3.693, 8.948, 11.469], [2.8, 4.302, 5.65], [1.184, 4.244, 7.723], [7.87, 8.248, 10.903], [6.388, 0.865, 10.918], [1.411, 6.363, 9.49], [2.278, 1.96, 9.567], [6.94, 4.674, 12.823], [4.726, 4.021, 9.331], [5.771, 5.055, 9.975], [3.598, 0.368, 7.935], [8.024, 10.09, 8.679], [1.527, 6.691, 11.076], [5.42, 6.79, 12.132], [4.524, 2.376, 6.246], [1.084, 0.961, 6.014], [5.212, 10.276, 5.929], [9.383, 9.387, 6.125], [6.508, 10.346, 12.169], [7.87, 10.036, 13.097], [3.701, 1.94, 11.925], [1.238, 4.073, 6.112], [2.177, 0.593, 8.724], [4.113, 4.438, 7.903], [2.334, 1.786, 14.447], [6.049, 7.687, 5.915], [3.079, 6.494, 11.534], [2.629, 0.649, 5.533], [8.488, 9.493, 10.091], [6.122, 5.975, 13.296], [6.734, 9.429, 7.916], [9.28, 9.691, 7.731], [1.032, 0.646, 7.602], [7.629, 3.117, 10.725], [5.039, 3.329, 17.567], [8.88, 7.668, 11.998], [10.432, 10.447, 5.432], [4.257, 4.004, 6.345], [6.464, 8.877, 11.45], [9.401, 3.87, 12.459], [1.281, 0.601, 14.114], [7.517, 2.086, 13.149], [0.467, 5.274, 8.743], [2.139, 9.466, 11.399], [4.82, 5.381, 14.182], [1.138, 8.194, 11.488], [6.55, 6.152, 6.228], [5.648, 9.454, 23.378], [8.114, 8.034, 22.036], [3.099, 9.577, 23.492], [10.297, 7.038, 14.477], [1.578, 4.711, 14.396], [9.488, 8.158, 17.494], [3.079, 2.603, 18.325], [10.622, 9.605, 23.534], [9.95, 1.031, 23.182], [4.253, 2.72, 19.872], [0.285, 7.807, 21.424], [9.59, 0.697, 17.572], [9.717, 4.368, 23.049], [4.024, 8.385, 18.018], [10.305, 1.182, 13.998], [8.048, 2.484, 15.729], [5.534, 4.774, 21.387], [0.399, 4.503, 21.316], [3.21, 6.235, 23.419], [8.138, 4.182, 21.865], [5.727, 1.289, 19.589], [0.714, 2.694, 23.328], [8.583, 6.06, 23.509], [6.87, 9.639, 21.808], [9.714, 2.651, 19.338], [4.257, 0.241, 15.59], [4.463, 6.012, 18.986], [2.788, 6.542, 17.865], [5.678, 0.978, 21.573], [5.544, 7.729, 19.205], [4.353, 7.917, 22.93], [2.043, 2.69, 21.802], [0.44, 8.298, 15.95], [2.866, 7.944, 21.516], [1.755, 9.64, 21.885], [5.318, 0.029, 13.206], [4.405, 0.731, 23.182], [0.34, 0.836, 19.243], [9.681, 6.08, 19.059], [9.775, 7.71, 23.086], [0.523, 6.12, 23.39], [5.514, 8.022, 21.23], [2.944, 4.482, 21.575], [7.676, 4.258, 18.258], [5.931, 1.421, 24.19], [5.889, 4.382, 19.365], [9.364, 9.65, 19.582], [8.801, 2.64, 23.89], [7.079, 6.009, 21.992], [0.402, 4.402, 19.154], [8.189, 0.55, 22.461], [10.366, 3.776, 17.131], [4.473, 4.618, 23.084], [8.091, 6.235, 17.724], [6.997, 8.034, 17.838], [1.611, 2.512, 19.782], [1.643, 6.468, 19.613], [3.629, 2.695, 23.253], [3.602, 5.291, 16.342], [6.945, 6.22, 19.782], [6.954, 7.012, 14.212], [5.702, 6.447, 23.366], [2.883, 0.826, 21.661], [1.837, 6.144, 21.821], [8.109, 9.789, 18.024], [6.592, 9.806, 19.703], [6.161, 3.973, 23.87], [4.482, 0.762, 17.953], [3.061, 9.923, 16.997], [1.478, 10.005, 15.364], [10.718, 8.006, 19.235], [6.99, 2.488, 22.951], [6.954, 0.019, 15.83], [5.729, 1.207, 16.382], [9.275, 9.383, 15.175], [8.587, 8.048, 13.865], [8.431, 0.89, 14.538], [2.241, 4.416, 18.259], [6.192, 5.639, 16.834], [8.692, 5.64, 15.971], [7.058, 1.244, 18.004], [4.141, 1.447, 13.778], [5.237, 2.586, 15.086], [10.5, 5.091, 15.561], [1.936, 0.929, 17.833], [1.54, 8.545, 17.686], [6.803, 2.774, 20.163], [2.963, 6.042, 14.627], [1.419, 9.655, 19.9], [0.982, 6.337, 16.766], [1.797, 10.389, 12.696], [5.225, 4.459, 16.06], [8.676, 2.633, 17.593], [1.326, 3.141, 11.687], [0.327, 0.911, 21.458], [2.726, 7.757, 15.511]]}, "run_times": ["melt and quench of 2 cells with the learned potential PET-MAD, 64 runs (168 atoms): 2,033 to 5,583 s each on 4 vCPUs (AMD EPYC, Intel Xeon).", "r²SCAN relaxation, 127 runs (168 atoms): 109 to 1,089 s each on 16 vCPUs (AMD EPYC, Intel Xeon).", "HSE06 single point, 3 runs (168 atoms): 490 to 1,494 s each on 16 vCPUs (AMD EPYC, Intel Xeon)."]}